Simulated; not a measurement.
{"formula": "Hf2SnC", "space_group": "P6_3/mmc", "property": "the bulk modulus, at the volume where the RPA's energy is least", "method": {"name": "the RPA on the bulk modulus, starting from the crystal as relaxed in r²SCAN", "program": "VASP 6.6.1; our DFT code", "by_quantity": ["bulk modulus: RPA"], "in_general": "Exact exchange plus correlation in the random-phase approximation (RPA), on r²SCAN's orbitals (usually PBEsol's with Na), at five volumes, without vibrations. The ground state's method gives the curve's shape. Against measurements listed by Goldzak et al. (2022) and Levämäki et al. (2014), it missed on average by 2% for seven simple insulators, 4% for ten nonmagnetic transition metals and 7% for five soft metals. r²SCAN missed by 3, 8 and 6%. VASP gives the exchange and correlation energies, or our DFT code for a soft metal, and the other repeats them only in a separate check. Our own scripts choose the cells, combine and extrapolate the runs, and fit the curve.", "caveats": ["VASP freezes the 4f shell of Hf, which can tilt the RPA's energy with the volume. In our tests at two volumes 15% apart, VASP favoured the smaller more than a second program, our DFT code, did, by 25 meV per atom in HfO₂, 11 in KTaO₃ and 15 in WO₃.", "The error allows for that.", "The error is judged from the energies' scatter and their changes with the settings, and from the error of the volume, on which a modulus depends steeply. It leaves out the RPA's own error."]}, "notes": ["VASP calculated the energy by the RPA, with exact exchange, on r²SCAN's orbitals, at 14.18, 15.67, 17.32, 19.14 and 21.15 Å³ per atom. The cell's shape changes as it does under a slight pressure in r²SCAN. At each volume, r²SCAN relaxed the atoms.", "The exact exchange has a correction for the frozen outer core of Sn, from separate runs with and without those shells in the valence.", "VASP freezes the 4f shell of Hf, which can tilt the RPA's energy with the volume. In our tests at two volumes 15% apart, VASP favoured the smaller more than a second program, our DFT code, did, by 25 meV per atom in HfO₂, 11 in KTaO₃ and 15 in WO₃. The error allows for that.", "The error is judged from the energies' scatter and their changes with the settings, and from the error of the volume, on which a modulus depends steeply. It leaves out the RPA's own error. The calculations went as far as 50 k-points, with reduced cutoffs on the finest mesh."], "values": {"bulk_modulus_by_the_RPA_in_GPa": 153}, "structure": {"cell": {"a": 3.329, "c": 14.432}, "sites": [["Hf", "4f", "1/3", "2/3", 0.585], ["Sn", "2c", "1/3", "2/3", 0.25], ["C", "2a", 0, 0, 0]], "relaxed_in": "r²SCAN", "starting_structure": "a calculated one from the Materials Project"}, "notes_on_the_results": {"notes": ["Bulk modulus by the RPA: 153 ± 14 GPa, at zero pressure and without vibrations. That is at 17.02 Å³ per atom, where its energy is least.", "From the same cells r²SCAN gives 147 GPa, at its own 17.32 Å³ per atom, and 158 at the RPA's volume. The two methods' own moduli differ by no more than the error, so this doesn't settle which is the larger.", "At those volumes the RPA's energy lies 313, 56, 0, 98 and 314 meV per atom above the lowest of them, and r²SCAN's figures are 373, 86, 0, 73 and 265.", "r²SCAN's curve is scaled and tilted to fit the RPA's energies, which scatter about it by 0.9 meV per atom. The symmetry is kept, so nothing here tests whether the crystal is stable."], "on_the_method": {"uncertainty_of_the_calculation": {"bulk modulus": "13 GPa"}}}, "run_times": {"this_calculation": ["Our DFT code, r²SCAN relaxation in a fixed cell, 5 runs (8 atoms, 900 k-points): from 18 s (1 step) to 44 s (3 steps) on 4 vCPUs (Intel Xeon 6975P-C), summing to 2.7 min.", "Our DFT code, r²SCAN relaxation in a fixed cell, 2 runs (8 atoms, 900 k-points, 4 steps): 9 to 14 s each on 16 vCPUs (AMD EPYC)."]}}